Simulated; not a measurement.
{"formula": "BaGa4O7", "space_group": "Pmn2_1", "property": "point defect", "of": {"defect": "interstitial O"}, "method": {"name": "DD-RSH-CAM supercell at one k-point, with the atoms held where r²SCAN left them after a search in PBEsol, and corrected for its size", "program": "VASP 6.6.1, with our DFT code for the band gap and the permittivities, and pydefect 0.10.1 for the correction"}, "notes": ["Charges from +2 to −2 were calculated, in a supercell of 96 atoms whose images lie 10.5 Å apart. There, at one mean-value k-point, away from Γ, VASP relaxed 17 defect structures with PBEsol, and then, with r²SCAN, the best at each charge that the defect held. A relaxation stops, often at its first step in the second functional, once it is predicted to gain under 4 meV more in the first or 8 meV in the second, and that gain is counted. One that runs out of steps may have up to 50 meV left. The size correction (after Kumagai and Oba) uses a static permittivity of 10.8 to 15.2 by axis.", "Each charge's spin was chosen at a k-point that splits degenerate levels, and in PBEsol unless another came close there, so a higher one may be the true one. Only its likeliest places were calculated, so a lower one may have been missed. Only the nearest neighbours are listed, so longer bonds may be left out.", "In our tests on nine oxides of Zn, Cd or main-group metals, DD-RSH-CAM's gap was always wider than the measured one, by 0.7 eV on average. So this gap may be too wide, and levels may lie nearer one edge or both than is given.", "The remaining notes are on the crystal's structure and ground state.", "The gap in r²SCAN is typically 20 to 30% too narrow, by our tests."], "caution": "Some of these results are doubtful; see the notes after them.", "values": {"host_band_gap_eV": 6.49, "stable_charges": null, "transition_levels": [{"charges": "+2/+1", "above_valence_band_eV": null, "below_conduction_band_eV": null}, {"charges": "+1/0", "above_valence_band_eV": 3.41, "below_conduction_band_eV": 3.08}, {"charges": "0/-2", "above_valence_band_eV": 3.92, "below_conduction_band_eV": 2.57}]}, "structure": {"cell": {"a": 13.109, "b": 5.237, "c": 4.985}, "sites": [["Ba", "2a", 0, 0.1772, 0], ["Ga", "4b", 0.1172, 0.6782, 0.4955], ["Ga", "4b", 0.249, 0.1871, 0.4841], ["O", "2a", 0, 0.8244, 0.3799], ["O", "4b", 0.1265, 0.7232, 0.8597], ["O", "4b", 0.1282, 0.3399, 0.4109], ["O", "4b", 0.2319, 0.8505, 0.3551]], "relaxed_in": "r²SCAN", "starting_structure": "a calculated one from the Alexandria database"}, "ground_state": {"method": "r²SCAN", "program": "our DFT code", "energy_above_hull_meV_per_atom": 37, "magnetic_order": "none"}, "notes_on_the_results": {"notes": ["VASP then ran DD-RSH-CAM on five of the defect's structures and on the perfect cell, with the atoms held. Those are the states that were stable in r²SCAN or might become so, and the hybrid hasn't tested any other charge. The valence-band top is the perfect cell's highest level, moved by r²SCAN's step from its k-point to the true top, and the gap of 6.5 eV is DD-RSH-CAM's by our DFT code. DD-RSH-CAM's share of exact exchange falls from 100% at short range to 30% at long range, which is the inverse of the crystal's electronic permittivity, and is half way between at 0.4 Å.", "The study in r²SCAN has these doubts. At a charge of +2, but for the move of the valence-band top to HSE06's, holes are bound hardly more deeply than in the perfect crystal, if at all, and may lie on the host. So that charge isn't counted. Whether a charge more positive than +1 is stable isn't known, since that turns on an energy that this method can't give. The hybrid ran only on its structures, so a level beside a charge of +2 isn't settled here either.", "As the Fermi level rises through the gap, the defect's charge seems to go from +2 to +1, then 0, then −2. (+2/+1) isn't settled, and came out 0.07 eV above the valence-band top and 6.41 eV below the conduction-band bottom. (+1/0) lies 3.41 eV above the valence-band top and 3.08 eV below the conduction-band bottom. (0/−2) lies 3.92 eV above the valence-band top and 2.57 eV below the conduction-band bottom. It takes more than one electron at once (negative U), and there the charge −1 lies 0.25 eV higher.", "Counting from the valence-band top, the study from r²SCAN's energies, in HSE06's gap of 4.6 eV, has (+2/+1) at 0.02 eV; (+1/0) at 1.70 eV; (0/−2) at 2.47 eV. That puts (+2/+1) 4.56 eV, (+1/0) 2.88 eV and (0/−2) 2.12 eV below HSE06's conduction-band bottom. Not all of that study's levels are settled.", "At a charge of −2, it has 2 Ga at 1.92 Å and 2 Ba at 2.60 to 2.69 Å, and 2 O atoms have moved 1.0 to 1.1 Å away from it. At a charge of 0, it has 1 O at 1.54 Å. At a charge of +1, with one unpaired electron and 96% of the atoms' spin on two O, it has 1 O at 1.34 Å, and one Ga atom has moved 0.8 Å away from it. At a charge of +2, it has 1 O at 1.47 Å.", "At a charge of +1, DD-RSH-CAM leaves a force of 2.5 eV/Å, net of any in the perfect cell, on an atom, so that state might gain up to some tenths of an eV by relaxing.", "That near the valence-band top, and at so high a charge, (+2/+1) may not lie in the gap at all, given the error of the correction for the cell's size.", "The remaining notes are on the crystal's structure and ground state.", "The crystal lies 37 meV per atom above another structure of this formula, one built by analogy with a form of BaFe₄O₇, in space group P6_3/m."], "on_the_method": {"known_error": "This sort of defect wasn't checked systematically, but donors' levels deeper than 0.1 eV were 0.4 eV from measured ones on average, and anion vacancies' 0.2 eV."}}, "run_times": {"this_property": ["Our DFT code, r²SCAN DFPT permittivity and Born charges with their ground state (24 atoms, 32 k-points, further k-points of its own for the field's response): 42 s on 16 vCPUs (AMD EPYC).", "Our DFT code, RPA@r²SCAN dielectric matrix at one q-point with its ground state (24 atoms, 4 k-points, 1,428 empty bands, 150 eV screening cutoff): 1.9 min on 16 vCPUs (AMD EPYC).", "Our DFT code, DD-RSH-CAM single point (24 atoms, 18 k-points): 2.1 min on 16 vCPUs (Intel Xeon).", "Our DFT code, r²SCAN single point (24 atoms, 32 k-points): 17 s on 4 vCPUs (AMD EPYC).", "Our DFT code, HSE06 single point (24 atoms, 18 k-points): 84 s on 16 vCPUs (AMD EPYC).", "Our DFT code, r²SCAN single point with band energies (24 atoms, 64 k-points, bands at 4 k-points): 24 s on 4 vCPUs (AMD EPYC).", "Our DFT code, r²SCAN DFPT Γ-point phonons, permittivity and Born charges with their ground state (24 atoms, 32 k-points, further k-points of its own for the field's response): 2.0 min on 16 vCPUs (AMD EPYC).", "pydefect, finite-size charge corrections, 20 runs: 2 to 3 s each on 4 vCPUs (AMD EPYC), summing to 55 s.", "Its runs, timed or not, include those on the perfect crystal, and the semilocal search for the defect's structures."]}}